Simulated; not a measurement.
{"formula": "WS2", "space_group": "P6_3/mmc", "property": "band gap's change with temperature", "method": {"name": "the non-adiabatic theory of Allen, Heine and Cardona, with r²SCAN's electrons and harmonic phonons from displaced atoms in a supercell", "program": "VASP 6.6.1, with our DFT code for the Born charges, the electronic permittivity and the expansion's effect on the gap; UPET 0.3.1 for the learned potentials; phonopy 4.13.0 to test the phonons; and our own scripts for the force constants, the longest polar waves, Fröhlich's estimate and the expansion", "known_error": "In our tests on tetrahedral group IV, III–V and II–VI semiconductors, 12 slopes near 300 K were typically 12% off measurement, mostly too gentle, and 15 zero-point shifts 40% off (most against the values in Miglio et al., arXiv:2011.12765), mostly too large in size, but other crystals may err far more: in LiH the method missed nearly all of the gap's measured fall from 0 to 300 K."}, "notes": ["The thermal expansion is by the quasi-harmonic approximation to first order, in the learned potential PET-OMAD, on a structure that the potential relaxed and DFT didn't. Its strains are put on the cell that is given, and DFT gives their effect on the gap.", "That expansion may be far off, as the learned potential that gives it has no dispersion, which layers, chains and molecules need.", "The phonons were calculated in one supercell, of 96 atoms and with one wave vector for its electrons, and interpolated to a mesh of 24×24×6, with a correction for longer polar waves.", "With W, spin–orbit coupling can change an edge and its shift.", "Each shift, and each change of the cell, is from the static crystal, whose atoms are at rest. A band edge's shift is positive upward in energy. The edges' wave vectors are the ground state's, and a real or warm crystal may order its valleys otherwise. Excitons, spin–orbit coupling and the phonons' anharmonicity are left out.", "The vibrations are calculated without rVV10, in the cell that was relaxed with it.", "In our tests on layered HfS₂ and MoSe₂, the gap's fall from 0 to 300 K at a fixed lattice was a fifth and a half of the measured one (PMC9502516 and PMC8978178), and the expansion made both misses larger.", "Fröhlich's binding, αħω, is what the field of the polar phonons alone would give a carrier at its band edge, and is only for comparison. Its mass is the square of the mean of √m over directions and over the edge's bands, a polar phonon's energy from the edge.", "A band edge's k is in the reciprocal vectors of the cell that is given.", "The remaining notes are on the crystal's structure and ground state.", "A crystal with this formula and space group has been made, but this one began from another, predicted structure, and needn't have the same arrangement of atoms.", "The gap in r²SCAN+rVV10 is typically 20 to 30% too narrow, by our tests."], "caution": "Some of these results are doubtful; see the notes after them.", "values": {"slope_at_300_K_meV_per_K": null, "zero_point_shift_meV": null, "shift_at_300_K_meV": null}, "structure": {"cell": {"a": 3.173, "c": 12.623}, "sites": [["W", "2b", 0, 0, 0.25], ["S", "4f", "1/3", "2/3", 0.1263]], "relaxed_in": "r²SCAN+rVV10", "starting_structure": "a calculated one from the Open Quantum Materials Database"}, "ground_state": {"method": "r²SCAN+rVV10", "program": "our DFT code", "energy_above_hull_meV_per_atom": 6, "band_gap_eV": 1.22, "band_gap_with_spin_orbit_eV": 1.16, "magnetic_order": "none"}, "notes_on_the_results": {"notes": ["No value is given.", "In r²SCAN a phonon branch is imaginary or nearly so between the wave vectors that were calculated.", "Either the crystal is close to a distortion or the interpolation fails, and harmonic averages can't be trusted.", "The run's numbers follow all the same, and may be far off.", "At a fixed lattice, zero-point motion moves the valence edge (at Γ) by +1 meV and the conduction edge (at a point near k = (0.17, 0.17, 0)) by −38, and so the gap by −39.", "At 300 K these are +1, −78 and −79 meV.", "For comparison, the long-range field of polar phonons alone would bind a hole by 0 meV (α = 0.0022, with ⟨√m⟩² = 0.7 electron masses), and an electron by 0 meV (α = 0.0021, with ⟨√m⟩² = 0.63 electron masses).", "That is Fröhlich's αħω, with ε∞ = 10.5, ε₀ = 10.5 and a mean polar phonon of 46 meV.", "The phonons' mean energy is 35 meV.", "The atoms' root mean square displacements along one axis at 0 and 300 K are, in pm: S 4.3 and 7.6; W 2.7 and 6.6.", "The expansion changes the volume by +0.10% at 0 K and −0.09% at 300 K, by which temperature it has changed a by +0.23% and c by −0.55%.", "That would move the gap by −8 meV at 0 K and −29 meV at 300 K, with a slope of −0.088 meV/K.", "At a fixed lattice, the gap changes by −0.209 meV/K near 300 K.", "With that expansion, which is itself unsure, the gap's shifts at 0 and 300 K would be −47 and −108 meV, with a slope of −0.297 meV/K.", "None of these shifts is settled.", "Halving that mesh moves the shifts at 0 and 300 K by 2 and 1 meV, and the slope by 0.00 meV/K.", "In a first supercell, of 54 atoms, a phonon branch came out imaginary or nearly so between the calculated wave vectors, so the run was repeated in one of 96 atoms, whose result this is.", "In the first supercell the gap's shifts at a fixed lattice, at 0 and 300 K, were −38 and −77 meV, with a slope of −0.203 meV/K, and may be far off.", "In VASP's runs for the vibrations, the gap between the wave vectors of the ground state's edges is 1.25 eV before any shift.", "The modes that slide and bend the layers are therefore rough, and so is the slope, which they feed.", "The remaining notes are on the crystal's structure and ground state.", "The crystal lies 6 meV per atom above another structure of this formula, a measured one (COD 9012191) in space group P6_3/mmc too but with its atoms arranged differently."]}, "run_times": {"this_property": ["Our DFT code, r²SCAN single point (6 atoms, 243 k-points): 6 s on 4 vCPUs (AMD EPYC).", "Our DFT code, r²SCAN DFPT permittivity and Born charges with their ground state (6 atoms, 243 k-points, further k-points of its own for the field's response): 26 s on 4 vCPUs (AMD EPYC).", "The learned potential PET-OMAD, relaxation, and quasi-harmonic phonons in supercells (6-atom unit cell): 69 s on 4 vCPUs (AMD EPYC).", "Our DFT code, r²SCAN+rVV10 single point, 4 runs (6 atoms, 432 k-points): 6 to 7 s each on 4 vCPUs (AMD EPYC), summing to 25 s.", "Our DFT code, r²SCAN+rVV10 single point with band energies, 8 runs (6 atoms, 98 k-points): from 4 s (bands at 1 k-point) to 7 s (bands at 47 k-points) on 4 vCPUs (AMD EPYC), summing to 45 s."]}}